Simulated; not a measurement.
{"material": "amorphous Hf₄₈La₂₃Al₂₂Ta₇ oxide", "family": "amorphous high-κ oxides", "design": {"base": "Hf", "second": "Ta", "second_percent": 7, "third": "Al", "third_percent": 22, "fourth": "La", "fourth_percent": 23, "nitrogen": 0}, "nominal_atomic_percent": {"Al": 7.83, "Hf": 17.08, "La": 8.19, "O": 64.41, "Ta": 2.49}, "method": "The learned potential PET-MAD-S 1.6 cooled 6 melts of about 99 atoms (starting temperature 4100 to 4500 K) at 90 to 99 K/ps, with its pressure corrected to DFT's, to 45% of their starting temperature, and then to 300 K in a few ps. r²SCAN+rVV10 then relaxed each glass's atoms and volume at 0 K. Springs kept the hot anions from pairing. So fast a quench leaves more disorder than a real glass has, and the composition may really crystallise or unmix. VASP then calculated the cells in r²SCAN+rVV10 at one k-point, without spin. A cell counts as relaxed if no force is over 0.15 eV/Å. A learned potential proposes how the ions follow a strain or a field, and directions in which it slides are pinned. That can leave one cell's modulus a fifth too high. The moduli are Voigt's averages, an upper bound. Neighbours are counted within 1.32 times the cation's usual distance to its three nearest anions, and their means are over the cations. The mean bond length averages each kind of bond's median. The formation energy is from the elements' crystals and molecules, whose runs had their own cutoff and k-meshes, with no correction. The electrons' responses are plain r²SCAN's. The spectrum is of independent electrons on a finer mesh, with the empty bands raised by HSE06's shift. Tauc's line is fitted where α is 30,000 to 200,000 per cm, and no gap is given where it ends well below the cells' lowest transitions. The index is at 633 nm, from ε∞ in a finite field, with that spectrum's dispersion.", "check_against_measurements": {"summary": "Against measurements on dense films and bulk glasses of oxides and oxynitrides, this method's mean error, and its root-mean-square error in a change, were: density 1% low and 5% (45 cases); Young's modulus 18% low and 21% (29 cases); index 1% high and 3% (34 cases); dielectric constant κ 3% low and 37% (76 cases); Tauc gap 13% low and 23% (31 cases, and 1 with no value). Over amorphous materials of all sorts, they were 1% high and 2% for 50 bond lengths, and 1% high and 13% for 53 coordination numbers. No formation energy or thermal conductivity was compared.", "properties": {"density": {"bar": "met", "least_change_taken_as_resolved": "12%"}, "Young's modulus": {"bar": "missed, with an error in a change of 21% (23% among films), against a bar of 11% and 64% for predicting no change", "least_change_taken_as_resolved": "26%"}, "refractive index": {"bar": "missed, with an error in a change of 4.1% among films, against a bar of 3.5% and 19% for predicting no change", "least_change_taken_as_resolved": "7%"}, "dielectric constant κ": {"bar": "missed, with an error in a change of 37% (45% among films), against a bar of 15% and 90% for predicting no change", "least_change_taken_as_resolved": "57%"}, "Tauc gap": {"bar": "missed, with an error in a change of 23%, against a bar of 9% and 39% for predicting no change", "least_change_taken_as_resolved": "26%"}, "mean bond length": {"bar": "missed, with an error in a change of 2.7% among films, against a bar of 2% and 22% for predicting no change", "least_change_taken_as_resolved": "4%"}, "mean coordination number": {"bar": "missed, with an error in a change of 13% (15% among films), against a bar of 10% and 69% for predicting no change", "least_change_taken_as_resolved": "17%"}}}, "density_g_per_cm3": {"mean": 7.401, "standard_error": 0.085, "cells": 6}, "youngs_modulus_gpa": {"mean": 115.811, "standard_error": 4.756, "cells": 5}, "refractive_index": {"mean": 2.008, "standard_error": 0.008, "cells": 4}, "static_dielectric_constant": {"mean": 19.474, "standard_error": 0.722, "cells": 4}, "tauc_gap_ev": {"mean": 5.415, "standard_error": 0.118, "cells": 4}, "mean_coordination": {"mean": 6.047, "standard_error": 0.048, "cells": 6}, "mean_bond_length_angstrom": {"mean": 2.152, "standard_error": 0.004, "cells": 6}, "formation_energy_ev_per_atom": {"mean": -3.6, "standard_error": 0.007, "cells": 6}, "reuss_lower_bound_on_youngs_modulus_gpa": 103.566, "neighbours": {"Al": {"O": {"number": 4.413, "median_distance_angstrom": 1.784}}, "Hf": {"O": {"number": 6.265, "median_distance_angstrom": 2.098}}, "La": {"O": {"number": 7.245, "median_distance_angstrom": 2.502}}, "O": {"Al": {"number": 0.529, "median_distance_angstrom": 1.784}, "Hf": {"number": 1.664, "median_distance_angstrom": 2.098}, "La": {"number": 0.924, "median_distance_angstrom": 2.502}, "Ta": {"number": 0.221, "median_distance_angstrom": 1.971}}, "Ta": {"O": {"number": 5.667, "median_distance_angstrom": 1.971}}}, "spectrum": {"note": "Near and below the gap it includes the defect states that so fast a quench leaves.", "photon_energy_ev": [4.4, 4.9, 5.4, 5.9, 6.4, 6.9, 7.4, 7.9, 8.4], "epsilon_2": [0.0, 0.001, 0.032, 0.317, 1.124, 2.476, 3.644, 4.378, 4.615]}, "notes_on_the_results": {"remarks": ["Cell 3 gave no elastic constants. They came out unstable, which this method's noise can cause.", "HSE06's highest filled and lowest empty levels at Γ, which may be a defect's, lie 5.54, 5.23, 4.94, 5.20 eV apart in the cells. It puts the six levels on each side of the gap 1.13 eV further apart, on average, than r²SCAN does.", "Tauc's line is fitted to the cells' mean r²SCAN spectrum of independent electrons, raised by that much, where α is 30,000 to 200,000 cm⁻¹. α first reaches 10,000 cm⁻¹ at 5.55 eV and 100,000 cm⁻¹ at 6.25 eV.", "The cells' own indices are 2.011, 2.022, 2.016, 1.985, and those cells' mean density is 7.483 g/cm³."]}, "run_times": ["melt and quench on the learned potential PET-MAD-S 1.6 (with VASP's single points, to correct its pressure), 6 runs (98 to 104 atoms): 5,540 to 8,037 s each on 4 vCPUs (AMD EPYC).", "r²SCAN+rVV10 relaxation in VASP, 6 runs (98 to 104 atoms): 423 to 3,026 s each on 16 vCPUs (AMD EPYC, Intel Xeon).", "r²SCAN response to a field in VASP, 4 runs (98 to 104 atoms): 2,565 to 3,444 s each on 16 vCPUs (AMD EPYC).", "r²SCAN+rVV10 force constants in VASP, 4 runs (98 to 104 atoms): 784 to 1,328 s each on 16 vCPUs (AMD EPYC).", "r²SCAN+rVV10 elastic constants in VASP, 5 runs (98 to 104 atoms): 1,528 to 2,928 s each on 16 vCPUs (AMD EPYC, Intel Xeon).", "HSE06 levels in VASP, 4 runs (98 to 104 atoms): 422 to 1,219 s each on 16 vCPUs (AMD EPYC).", "r²SCAN optical spectrum in VASP, 4 runs (98 to 104 atoms): 722 to 1,254 s each on 16 vCPUs (AMD EPYC, Intel Xeon).", "r²SCAN+rVV10 elastic constants in VASP, with no result: 2,025 s on 16 vCPUs (AMD EPYC)."]}